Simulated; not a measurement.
{"formula": "CsRb3Ag2Bi2", "space_group": "Pm", "property": "band gap", "method": {"name": "HSE06, without phonons or spin–orbit coupling, but for the values that name the coupling", "program": "dft", "known_error": "In our tests on 56 compounds of Tl, Pb or Bi, HSE06 without spin–orbit coupling missed the measured gap by 0.5 eV on average, and was usually too wide."}, "notes": ["HSE06's band edges were sought on its k-mesh, at points where the ground state's bands lie at or near their edges, and where its own levels pointed to a narrower gap. So a place that symmetry doesn't fix is usually taken from those bands, and is only rough.", "The change that spin–orbit coupling makes to the gap is from HSE06 made self-consistent with it.", "In our tests on 16 gaps under 4 eV, HSE06 with the coupling was 0.2 eV narrower than measured on average, and it can be 1 eV narrower in an ionic crystal.", "Coordinates of k are in the reciprocal axes of the conventional cell."], "structure": {"cell": {"a": 6.792, "b": 6.621, "c": 7.305, "beta": 105.73}, "sites": [["Cs", "1a", 0, 0, 0], ["Rb", "1a", 0.3535, 0, 0.6723], ["Rb", "1b", 0.0645, 0.5, 0.3381], ["Rb", "1b", 0.7165, 0.5, 0.6692], ["Ag", "2c", 0.5384, 0.2504, 0.1713], ["Bi", "1a", 0.7851, 0, 0.442], ["Bi", "1b", 0.2859, 0.5, 0.9043]], "relaxed_in": "r²SCAN+rVV10", "starting_structure": "a calculated one from the Open Quantum Materials Database"}, "values": {"band_gap_eV": 1.32, "gap_type": "indirect", "valence_top_at": "near k = (0.09, 0.28, −0.15)", "conduction_bottom_at": "Γ", "least_direct_gap_eV": 1.36, "least_direct_gap_at": "Γ", "band_gap_with_spin_orbit_eV": 0.97, "least_direct_gap_with_spin_orbit_eV": 1.25}, "ground_state": {"method": "r²SCAN+rVV10", "program": "dft", "energy_above_hull_meV_per_atom": 4, "band_gap_eV": 1.12, "band_gap_with_spin_orbit_eV": 0.85, "magnetic_order": "none"}, "notes_on_the_results": {"notes": ["At their nearest, the two edges' k-points lie 0.30 Å⁻¹ apart."]}, "run_times": {"this_property": ["HSE06 single point with band energies, 2 runs (8 atoms): 16 s (18 k-points, bands at 2 k-points) and 19 s (40 k-points, bands at 5 k-points) on 16 vCPUs.", "HSE06+SOC single point with band energies (8 atoms, 18 k-points, bands at 2 k-points): 2.8 min on 16 vCPUs (Intel Xeon).", "Together these used 54 vCPU-minutes."]}}